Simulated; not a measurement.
{"formula": "ZnSeO3", "space_group": "Pnma", "property": "point defect", "of": {"defect": "Cl on O's site", "site": ["O", "8d", 0.1878, 0.0777, 0.3679]}, "method": {"name": "HSE06 supercell at one k-point, with the atoms held where r²SCAN left them after a search in PBEsol, and corrected for its size", "program": "VASP 6.6.1, with our DFT code for the band gap and the permittivities, and pydefect 0.10.1 for the correction"}, "notes": ["Charges from +1 to −1 were calculated, in a supercell of 80 atoms whose images lie 10.1 Å apart. There, at one mean-value k-point, away from Γ, VASP relaxed twelve defect structures with PBEsol, and then, with r²SCAN, the best at each charge that the defect held. A relaxation stops, often at its first step in the second functional, once it is predicted to gain under 4 meV more in the first or 8 meV in the second, and that gain is counted. One that runs out of steps may have up to 50 meV left. The size correction (after Kumagai and Oba) uses a static permittivity of 10 to 21 by axis. Of two sites it is on the one that is lowest at a charge of +1, by 0.54 eV in PBEsol. Its other charges were started only there, and on another site its levels may differ.", "Only the nearest neighbours are listed, so longer bonds may be left out.", "The remaining notes are on the crystal's structure and ground state.", "A real form can lie above another if it is made at high pressure or temperature. DFT can also misrank two forms, as r²SCAN puts rutile above anatase, and hcp Co above bcc.", "The gap in r²SCAN is typically 20 to 30% too narrow, by our tests."], "caution": "Some of these results are doubtful; see the notes after them.", "structure": {"cell": {"a": 5.929, "b": 7.661, "c": 5.046}, "sites": [["Zn", "4a", 0, 0, 0], ["Se", "4c", 0.0271, 0.25, 0.484], ["O", "4c", 0.0743, 0.25, 0.8203], ["O", "8d", 0.1878, 0.0777, 0.3679]], "relaxed_in": "r²SCAN", "starting_structure": "a calculated one from the Materials Project"}, "values": {"host_band_gap_eV": 5.18, "stable_charges": [1, 0, -1], "transition_levels": [{"charges": "+1/0", "above_valence_band_eV": 3.11, "below_conduction_band_eV": 2.07}, {"charges": "0/-1", "above_valence_band_eV": 3.86, "below_conduction_band_eV": 1.32}]}, "ground_state": {"method": "r²SCAN", "program": "our DFT code", "energy_above_hull_meV_per_atom": 44, "magnetic_order": "none"}, "notes_on_the_results": {"notes": ["VASP then ran HSE06 on three of the defect's structures and on the perfect cell, with the atoms held. Those are the states that were stable in r²SCAN or might become so, and the hybrid hasn't tested any other charge. The valence-band top is the perfect cell's highest level, moved by r²SCAN's step from its k-point to the true top, and the gap of 5.2 eV is HSE06's by our DFT code.", "As the Fermi level rises through the gap, the defect's charge goes from +1 to 0, then −1. (+1/0) lies 3.11 eV above the valence-band top and 2.07 eV below the conduction-band bottom. (0/−1) lies 3.86 eV above the valence-band top and 1.32 eV below the conduction-band bottom.", "Counting from the valence-band top, the study from r²SCAN's energies, in the same gap, has (+1/0) at 3.02 eV; (0/−1) at 3.80 eV.", "At a charge of +1, it has 2 Zn at 2.32 to 2.38 Å and 1 Se at 2.51 Å, where O had 1 Se at 1.73 Å and 2 Zn at 2.06 to 2.25 Å, and one Se atom has moved 0.7 Å away from the defect's site. At a charge of 0, with one unpaired electron and 62% of the atoms' spin on one Se, it has 2 Zn at 2.26 to 2.35 Å and 1 Se at 2.65 Å, where O had 1 Se at 1.73 Å and 2 Zn at 2.06 to 2.25 Å, and one Se atom has moved 0.8 Å away from the defect's site. At a charge of −1, it has 2 Zn at 2.18 to 2.38 Å, where O had 1 Se at 1.73 Å and 2 Zn at 2.06 to 2.25 Å (of which 1 Se is now 2.77 Å away), and lies 0.3 Å off the site, and one Se atom has moved 0.8 Å away from the defect's site.", "At a charge of 0, HSE06 leaves a force of 0.8 eV/Å, net of any in the perfect cell, on an atom, so that state might gain up to some tenths of an eV by relaxing.", "HSE06 often makes so wide a gap too narrow, by a few tenths of an eV or, in the widest, by over 2 eV, so levels may lie further from one edge or both than is given, and one just inside the true gap may be missed.", "The remaining notes are on the crystal's structure and ground state.", "The crystal lies 44 meV per atom above another structure of this formula, a measured one (COD 9017370) in space group Pbca."], "on_the_method": {"known_error": "Twenty donors' levels were 0.13 eV from measured ones on average, but the eight deeper than 0.1 eV were 0.3 off and the worst 1.2."}}, "run_times": {"this_property": ["Our DFT code, r²SCAN single point (20 atoms, 54 k-points): 9 s on 4 vCPUs (Intel Xeon 6975P-C).", "Our DFT code, HSE06 single point with band energies (20 atoms, 24 k-points, bands at 3 k-points): 77 s on 16 vCPUs (Intel Xeon).", "Our DFT code, r²SCAN single point with band energies (20 atoms, 96 k-points, bands at 4 k-points): 12 s on 4 vCPUs (Intel Xeon).", "Our DFT code, r²SCAN DFPT Γ-point phonons, permittivity and Born charges with their ground state (20 atoms, 54 k-points, further k-points of its own for the field's response): 56 s on 16 vCPUs (AMD EPYC).", "pydefect, finite-size charge corrections, 13 runs: 2 to 3 s each on 4 vCPUs, summing to 32 s.", "Its runs, timed or not, include those on the perfect crystal, and the semilocal search for the defect's structures."]}}